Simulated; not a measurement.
{"formula": "Zr2MnNi9", "space_group": "P4/mmm", "property": "plasma frequency and Fermi velocity", "method": {"name": "r²SCAN", "program": "The DFT code and BoltzTraP2 26.3.1", "known_error": "In our tests on 28 metals, its plasma frequencies missed the measured ones by 13% in the median and were mostly too high, most of all in the magnets Fe and FeSn, at 1.7 and 2.6 times the measured."}, "notes": ["BoltzTraP2 interpolated the bands from 860 irreducible k-points. The sums over the Fermi surface are at 300 K, without spin–orbit coupling. The plasma frequency is Drude's, unscreened. All electrons are taken to have one mean free path λ, which isn't calculated. Correlations that make electrons heavier are left out.", "These are the figures of the magnetic order that is given, and can change much with that order.", "The remaining notes are on the crystal's structure and ground state.", "r²SCAN can give a metal moments that are too large, or that the real one lacks, and can choose the wrong order."], "caution": "The crystal's structure or ground state is in some doubt; see the notes after the results.", "structure": {"cell": {"a": 3.678, "c": 10.926}, "sites": [["Zr", "2g", 0, 0, 0.3267], ["Mn", "1a", 0, 0, 0], ["Ni", "1c", 0.5, 0.5, 0], ["Ni", "2e", 0, 0.5, 0.5], ["Ni", "2h", 0.5, 0.5, 0.3301], ["Ni", "4i", 0, 0.5, 0.1564]], "relaxed_in": "r²SCAN", "starting_structure": "a calculated one from the Alexandria database"}, "values": {"plasma_frequency_eV": 3.29, "rms_fermi_velocity_1e5_m_per_s": 3.6, "resistivity_times_mean_free_path_1e-16_ohm_m2": 19.8, "lowest_plasma_frequency_eV": 2.55, "highest_plasma_frequency_eV": 3.61, "resistivity_times_mean_free_path_along_best_axis_1e-16_ohm_m2": 16.1, "resistivity_times_mean_free_path_along_worst_axis_1e-16_ohm_m2": 35.8, "spin_polarisation_of_current_percent": 19}, "ground_state": {"method": "r²SCAN", "program": "dft", "energy_above_hull_meV_per_atom": 43, "magnetic_order": "ferromagnetic", "kind_of_order_is_decided_in_this_method": false}, "notes_on_the_results": {"notes": ["The plasma frequency is 3.61 eV in the ab plane and 2.55 along c, with a root mean square of 3.29.", "The resistivity times λ is 16.1 × 10⁻¹⁶ Ω m² in the ab plane and 35.8 along c, with a harmonic mean of 19.8.", "The mean plasma frequency is 2.54 eV for the majority spin and 2.10 eV for the minority spin, which add in squares. In these sums the two spins have 0.16 and 0.23 states per eV and atom, with root-mean-square velocities of 4.35 and 2.98 × 10⁵ m/s. With one relaxation time, the current's spin polarisation is 19%, in favour of the majority spin.", "The remaining notes are on the crystal's structure and ground state.", "The magnetic order is undecided, since the lowest states are too close to rank with confidence."]}, "run_times": {"this_property": ["r²SCAN single point with band energies, 9 runs (12 atoms, 784 k-points, spin-polarised): from 19 s (bands at 60 k-points) to 44 s (bands at 320 k-points) on 16 vCPUs (AMD EPYC), summing to 4.8 min.", "BoltzTraP2, band interpolation and Boltzmann transport, 4 runs (12 atoms): from 8 s (16 bands, 60 irreducible k-points) to 17 s (18 bands, 860 irreducible k-points) on 4 vCPUs (AMD EPYC), summing to 44 s.", "Together these used 79 vCPU-minutes."]}}